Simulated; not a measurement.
{"formula": "Nb4BC2", "space_group": "Cmcm", "property": "orbital make-up of the electronic states", "method": {"name": "r²SCAN, with Löwdin's projections of the states", "program": "our DFT code", "known_error": "In our tests on 61 crystals, our DFT code and VASP agreed within 0.05 eV on a centre and 1 point on a share nine times in ten, but another choice of orbitals often changes a share by 10 to 60% of itself, and typically moves a centre by 0.1 eV, or by 0.3 for an early metal's d and 0.7 for a metal's p."}, "notes": ["Our DFT code projects the states on free atoms' orbitals, made orthogonal by Löwdin's method, and our own script averages over energy, so counts and shares are approximate.", "A shell's centre is the mean energy of the middle 80% of its filled states, over all its element's atoms, and its marks are the means around their 10% and 90% points. Its count includes its share of the bonds, so a formally empty shell has one too.", "Energies are from the Fermi level, and states are counted down to −17 eV. A shell may have gaps between its marks, so its centre is a mean and needn't be a level. Weight in a distant band can pull a mark far out, and the centre too.", "Densities of states are of both spins, and are converged to about 5%, except beside narrow peaks and in dips. Those at the Fermi level are averaged over about 0.1 eV, so beside a steep edge they take in its tail.", "The rest of the states lies in shells that aren't named, such as most elements' outer s, or in no orbital, as between the atoms. Most metals' empty p shells aren't projected on, so their neighbours' counts and shares take in part of that weight."], "values": {"filled_shells": {"Nb 4d": {"electrons_per_atom": 4.0, "centre_eV": -3.3, "lower_mark_eV": null, "upper_mark_eV": -0.8}, "B 2p": {"electrons_per_atom": 2.5, "centre_eV": -3.04, "lower_mark_eV": -4.9, "upper_mark_eV": -1.6}, "C 2p": {"electrons_per_atom": 3.2, "centre_eV": -4.45, "lower_mark_eV": -5.9, "upper_mark_eV": -2.6}}, "states_at_the_fermi_level_per_eV_per_atom": 0.34, "mean_states_per_eV_per_atom_in_ranges_from_the_fermi_level": {"−1.5 to 0 eV": 0.39, "−0.3 to 0 eV": 0.4, "0 to 0.3 eV": 0.31, "0 to 1.5 eV": 0.44}, "shares_at_the_fermi_level_percent": {"Nb 4d": 87, "C 2p": 7, "B 2p": 3, "the rest": 4}, "states_at_the_fermi_level_per_eV_per_atom_of_its_element": {"Nb 4d": 0.52, "B 2p": 0.078, "C 2p": 0.078}}, "structure": {"cell": {"a": 3.206, "b": 10.261, "c": 10.736}, "sites": [["Nb", "4a", 0, 0, 0], ["Nb", "4c", 0, 0.4439, 0.25], ["Nb", "8f", 0, 0.2738, 0.6167], ["B", "4c", 0, 0.1016, 0.25], ["C", "8f", 0, 0.361, 0.0644]], "relaxed_in": "r²SCAN", "starting_structure": "a calculated one from the Alexandria database"}, "ground_state": {"method": "r²SCAN", "program": "our DFT code", "energy_above_hull_meV_per_atom": 53, "magnetic_order": "none"}, "notes_on_the_results": {"notes": ["Part of Nb 4d lies far down, among the s bands, which pull its lower mark down to −7.8 eV, so that isn't given as a value.", "Within 1.5 eV of the Fermi level the density of states, per eV and atom and averaged over about 0.1 eV, is highest (0.58) at +1.45 eV. Within 1.5 eV of the Fermi level it is lowest (0.22) at −0.40 eV."]}, "run_times": {"this_property": ["Our DFT code, r²SCAN single point with density of states (14 atoms, 576 k-points, 2,646-point k-mesh for the density of states): 47 s on 16 vCPUs (AMD EPYC)."]}}